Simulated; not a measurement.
{"formula": "Tl2PaTe3", "space_group": "C2/m", "property": "altermagnetism and spin splitting", "method": {"name": "r²SCAN+rVV10", "program": "dft", "known_error": "Its classing of a given order agreed with a second analysis for all 137 antiferromagnets in our tests, so it is as sure as the calculated order and structure."}, "notes": ["The values leave out spin–orbit coupling.", "The remaining notes are on the crystal's structure and ground state.", "Few compounds of Pa have been made, so a missing competing phase is likelier than usual.", "A partly filled 5f shell has several states in r²SCAN, and a calculation can end in one that is up to 0.1 eV per atom above the lowest, with another gap and another ranking of the magnetic orders.", "The moments on protactinium are the spins alone, without the orbital moment, which opposes the spin and is usually as large or larger. The real moments on protactinium, and their order, may be quite different, or they may vanish.", "The ground state leaves out spin–orbit coupling, which may narrow or close its gap.", "With moments on an open 5f shell, the gap in r²SCAN+rVV10 was typically one to two thirds of HSE06's in our tests, both without spin–orbit coupling, which may narrow them.", "r²SCAN+rVV10 can choose the wrong magnetic order, or give one to a crystal that really has none."], "values": {"is_altermagnet": false, "largest_spin_moment_within_a_sphere_μB": 1.08}, "structure": {"cell": {"a": 8.003, "b": 13.65, "c": 8.353, "beta": 107.88}, "sites": [["Tl", "2a", 0, 0, 0], ["Tl", "2d", 0, 0.5, 0.5], ["Tl", "4g", 0, 0.3458, 0], ["Pa", "4h", 0, 0.1691, 0.5], ["Te", "4i", 0.21, 0, 0.7134], ["Te", "8j", 0.2414, 0.1812, 0.2712]], "relaxed_in": "r²SCAN+rVV10", "starting_structure": "a calculated one from the Alexandria database"}, "ground_state": {"method": "r²SCAN+rVV10", "program": "dft", "energy_above_hull_meV_per_atom": 0, "magnetic_order": "antiferromagnetic"}, "notes_on_the_results": {"notes": ["In the calculated order, spins are opposed in all of the Pa–Pa pairs at 4.57 Å and in all at 4.62 Å. The real crystal's pattern can be another.", "It isn't an altermagnet, since an inversion takes one spin's atoms to the other's, which makes the two spins' bands the same at every k-point. None of the orders that were searched is one."]}}